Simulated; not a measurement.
{"formula": "Mg2MnTe3", "space_group": "Cc", "property": "lattice thermal conductivity", "of": {"temperature_K": 300}, "method": {"name": "the phonons' Boltzmann equation with three-phonon, four-phonon and isotope scattering but none by spins, and wave-like tunnelling between branches, on forces from r²SCAN+rVV10", "program": "The DFT code, phono3py 4.13 and FourPhonon 1.3, with our own scripts for the force constants", "known_error": "In our test of r²SCAN near 300 K on 44 crystals that are bonded in three dimensions, it lay typically 13% above single crystals' measured values and 50% above polycrystals', and one in ten was off by a factor of 2. None of those was a metal or a magnet, or held hydrogen."}, "notes": ["The crystal is taken as perfectly ordered, and any mixing of its elements on one kind of site, as in a solid solution, would usually lower the conductivity, and greatly if their masses differ widely.", "The conductivity is a mean over directions, for the perfect lattice as it is at 0 K, whether or not that survives to this temperature.", "The force constants were fitted to the forces in 70 randomly displaced supercells, with Born charges found by perturbation theory with PBEsol+U, on the crystal as relaxed in that, with a U of 3.9 eV on Mn.", "The strongest bonds set the cubic forces' share, which says little of a loosely held atom.", "The carriers' medians are weighted by the heat that each mode carries, and that of the free path needn't be the product of the other two. These medians follow whichever modes still carry the heat, so more scattering can raise them.", "Branches are counted from the lowest at each wavevector.", "The phonons' mesh has 810 wavevectors, and a listed mode's share of the heat is that of all its equivalent wavevectors together. The modes nearest Γ also stand for the longer waves that the mesh misses, so their shares, and those of the lowest frequencies, depend on the mesh. The four-phonon rates are sampled at random, so the lifetime and share of a mode that is scattered mostly that way can be far off.", "Tunnelling between branches is in the conductivity, and is left out of the shares of the heat and of the medians.", "This cell is nearly made up of copies of a smaller one, whose branches it folds together, so tunnelling's share isn't settled. In our test, on structures that a learned potential relaxed and with its forces, practically pure MgO, Si and AlN in cells of 16 to 64 atoms got 11 to 25% less conductivity than in their own cells, and up to 22% of it counted as tunnelling, against under 1%.", "An element's sites are numbered in the order in which the structure lists them.", "The heat capacity and the diffusivity too are the vibrations' alone.", "Wavevectors q are in the reciprocal axes of the conventional cell.", "The values leave out spin–orbit coupling.", "The remaining notes are on the crystal's structure and ground state.", "Without a U, the gap in r²SCAN+rVV10 of a compound with moments on an open d shell can be several times too narrow.", "With spin–orbit coupling a gap in r²SCAN+rVV10 is usually too narrow, so it needn't be nearer the real one than the gap without.", "r²SCAN+rVV10 can choose the wrong magnetic order, or give one to a crystal that really has none."], "caution": "The crystal's structure or ground state is in some doubt; see the notes after the results.", "values": {"conductivity_W_per_m_K": 9.5, "conductivity_by_axis_W_per_m_K": {"a": 9.8, "b": 9.3, "c": 9.3}, "isotopically_pure_conductivity_W_per_m_K": 9.7, "conductivity_in_100_nm_grains_W_per_m_K": 4.0, "conductivity_by_axis_within_one_100_nm_grain_W_per_m_K": {"a": 4.0, "b": 3.8, "c": 4.1}, "frequency_below_which_heat_is_carried_in_100_nm_grains_cm-1": {"50%": 42, "90%": 81}, "percent_of_heat_by_the_lowest_three_branches_in_100_nm_grains": 48, "lattice_thermal_diffusivity_mm2_per_s": 7.9, "isochoric_heat_capacity_MJ_per_m3_K": 1.2, "heat_carriers": {"median_free_path_nm": 180, "median_speed_km_per_s": 1.9, "median_lifetime_ps": 96, "percent_of_heat_capacity_that_carries_half_the_heat": 0.99}, "frequency_below_which_heat_is_carried_cm-1": {"50%": 30, "90%": 63}, "percent_of_heat_by_frequency_cm-1": {"0 to 20": 21, "20 to 30": 31, "30 to 40": 18, "40 to 50": 11, "50 to 60": 7, "60 to 70": 4, "70 to 80": 2, "over 80": 5}, "percent_of_heat_by_branch": {"1": 22, "2": 27, "3": 25, "4": 3, "5": 3, "6": 2, "7 to 36": 18}, "modes_that_carry_the_most_heat": [{"branch": 3, "at": "q = (0, 1/5, 1/9)", "equivalent_wavevectors": 4, "frequency_cm-1": 25, "speed_km_per_s": 3.6, "lifetime_ps": 260, "percent_of_heat": 3.0}, {"branch": 3, "at": "q = (0, 1/5, 0)", "equivalent_wavevectors": 2, "frequency_cm-1": 19, "speed_km_per_s": 3.7, "lifetime_ps": 410, "percent_of_heat": 2.9}, {"branch": 3, "at": "q = (1/9, 1/5, 0)", "equivalent_wavevectors": 4, "frequency_cm-1": 26, "speed_km_per_s": 3.6, "lifetime_ps": 240, "percent_of_heat": 2.7}, {"branch": 3, "at": "q = (1/9, 0, 0)", "equivalent_wavevectors": 2, "frequency_cm-1": 21, "speed_km_per_s": 4.0, "lifetime_ps": 320, "percent_of_heat": 2.6}, {"branch": 3, "at": "q = (0, 0, 1/9)", "equivalent_wavevectors": 2, "frequency_cm-1": 20, "speed_km_per_s": 4.0, "lifetime_ps": 280, "percent_of_heat": 2.3}, {"branch": 3, "at": "q = (1/9, 1/5, −1/9)", "equivalent_wavevectors": 4, "frequency_cm-1": 30, "speed_km_per_s": 3.9, "lifetime_ps": 150, "percent_of_heat": 2.0}, {"branch": 3, "at": "q = (1/9, 0, −1/9)", "equivalent_wavevectors": 2, "frequency_cm-1": 20, "speed_km_per_s": 3.5, "lifetime_ps": 250, "percent_of_heat": 1.5}, {"branch": 2, "at": "q = (0, 1/5, 1/9)", "equivalent_wavevectors": 4, "frequency_cm-1": 15, "speed_km_per_s": 2.2, "lifetime_ps": 340, "percent_of_heat": 1.4}], "heat_capacity_weighted_anharmonic_linewidth_percent_of_frequency": 1.0, "cubic_forces_at_classical_thermal_displacements_percent_of_harmonic": 23, "four_phonon_percent_of_heat_carrying_phonons_scattering": 24, "tunnelling_percent_of_conductivity": null}, "structure": {"cell": {"a": 7.832, "b": 13.558, "c": 7.817, "beta": 109.44}, "sites": [["Mg", "4a", 0, 0.0835, 0], ["Mg", "4a", -0.0004, 0.2514, 0.4998], ["Mn", "4a", 0.4997, 0.0822, 0.5], ["Te", "4a", 0.1217, 0.4197, 0.3702], ["Te", "4a", 0.1229, 0.2532, 0.8773], ["Te", "4a", 0.13, 0.0839, 0.3776]], "relaxed_in": "r²SCAN+rVV10", "starting_structure": "a calculated one from the Alexandria database"}, "ground_state": {"method": "r²SCAN+rVV10", "program": "dft", "energy_above_hull_meV_per_atom": 16, "magnetic_order": "antiferromagnetic"}, "notes_on_the_results": {"notes": ["The forces are those of the antiferromagnetic state that was calculated, at 0 K. Its spins then have less symmetry than the crystal, so the fit averages the force constants over their domains, and misses the harmonic forces by 0.6%. Heat that the spins carry is left out, and so is their scattering of phonons. That scattering would lower the lattice's part, above all where the spins are disordered. In our test at 300 K, MnF₂, MnO and MnTe, and NiO and Fe₂O₃ with a U, came out at 0.7 to 1.4 times their measured conductivities, but Cr₂O₃ at 3.4 times.", "The conductivity would be 36% higher without four-phonon scattering, and unchanged in the relaxation-time approximation.", "Our own correction for the longest sound waves, which phono3py's mesh samples poorly, gives 12% of the conductivity.", "The grains' walls are taken to scatter every phonon. The conductivity in grains includes 0.18 W/(m K) of tunnelling, which was calculated again with the walls' scattering added to the modes' widths. The values by axis within one grain include tunnelling.", "By the fitted force constants, the lowest optical mode at Γ is 38 cm⁻¹, moving the atoms mostly along a, with 78% of its kinetic energy on Te (27% on Te1 and 26% on Te3) and 12% on Mn; and the lowest mode of the waves that double the cell, at q = (0, 0, 1/2), is 29 cm⁻¹, with 78% of its kinetic energy on Te (26% on Te1 and 26% on Te3) and 12% on Mn. Under 40 cm⁻¹ the fit can be off by tens of cm⁻¹, and can hide a weak instability. A mode can be low because its atoms are heavy, so these shares needn't show which atom is held most loosely.", "A separate calculation of its harmonic spectrum, by frozen waves, found no imaginary mode at its own wavevectors.", "The remaining notes are on the crystal's structure and ground state.", "The ground state's band edges weren't searched for again with spin–orbit coupling, so its gap with that may be too wide."]}, "run_times": {"this_property": ["Drawing of randomly displaced supercells: 2 s on 4 vCPUs (AMD EPYC).", "r²SCAN+rVV10 single point, 74 runs (spin-polarised): from 25 s (96 atoms, 2 k-points) to 3.5 min (120 atoms, 6 k-points) on 16 vCPUs, summing to 1.7 h.", "PBEsol+U single point, 2 runs (24 atoms, spin-polarised): 11 s (18 k-points) and 50 s (75 k-points) on 16 vCPUs.", "PBEsol+U relaxation (24 atoms, 18 k-points, spin-polarised, 5 steps): 29 s on 16 vCPUs (Intel Xeon).", "PBEsol+U single point with band energies, 2 runs (24 atoms, 75 k-points, spin-polarised): 57 s (bands at 15 k-points) and 1.8 min (bands at 64 k-points) on 16 vCPUs (Intel Xeon).", "PBEsol+U DFPT permittivity and Born charges with their ground state (24 atoms, 24 k-points, further k-points of its own for the field's response, spin-polarised): 7.9 min on 16 vCPUs (Intel Xeon).", "phono3py and FourPhonon, phonon Boltzmann transport with three-phonon scattering and randomly sampled four-phonon processes, after a fit of force constants to given forces (12 atoms, 810 three-phonon q-points): 7.0 min on 16 vCPUs (AMD EPYC).", "Together these used 32 vCPU-hours."]}}